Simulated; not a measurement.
{"formula": "MoSe4Br", "space_group": "P-1", "property": "electric field gradients and quadrupole couplings", "method": {"name": "r²SCAN+rVV10", "program": "dft", "known_error": "In our tests on 74 crystals, 83 quadrupole couplings of various elements lay typically 10% from the measured ones, and within 25% four times in five, though small ones can be far off."}, "notes": ["The gradients are for atoms at rest. Vzz is the tensor's principal value of largest size. A coupling is the size of eQVzz/h, for the isotope's tabulated quadrupole moment Q (Stone, IAEA, INDC(NDS)-0833, 2021). A site's number counts its element's sites in the structure's order.", "The remaining notes are on the crystal's structure and ground state.", "The gap in r²SCAN+rVV10 is typically 20 to 30% too narrow, by our tests."], "caution": "Some of these results are doubtful; see the notes after them.", "structure": {"cell": {"a": 6.389, "b": 7.322, "c": 7.753, "alpha": 114.04, "beta": 104.48, "gamma": 100.16}, "sites": [["Mo", "2i", 0.2207, 0.0004, 0.499], ["Se", "2i", 0.0252, 0.8459, 0.6791], ["Se", "2i", 0.1255, 0.3289, 0.6955], ["Se", "2i", 0.3912, 0.8995, 0.2034], ["Se", "2i", 0.4614, 0.7554, 0.5397], ["Br", "2i", 0.2554, 0.3815, 0.0811]], "relaxed_in": "r²SCAN+rVV10", "starting_structure": "a guess, made by putting other elements into another crystal's structure, and relaxing or resizing it with learned potentials"}, "values": {"sites": {"Mo": {"Vzz_1e21_V_per_m2": 2.4, "asymmetry": 0.83, "isotope": "95Mo", "quadrupole_coupling_size_MHz": 1.28, "highest_NQR_line_MHz": 0.347}, "Se1": {"Vzz_1e21_V_per_m2": 18.6, "asymmetry": 0.09}, "Se2": {"Vzz_1e21_V_per_m2": 45.6, "asymmetry": 0.01}, "Se3": {"Vzz_1e21_V_per_m2": 31.0, "asymmetry": 0.21}, "Se4": {"Vzz_1e21_V_per_m2": 34.8, "asymmetry": 0.08}, "Br": {"Vzz_1e21_V_per_m2": 28.7, "asymmetry": 0.33, "Vzz_axis": "towards a neighbouring Se", "isotope": "79Br", "quadrupole_coupling_size_MHz": 214, "highest_NQR_line_MHz": 109}}}, "ground_state": {"method": "r²SCAN+rVV10", "program": "dft", "energy_above_hull_meV_per_atom": 0, "magnetic_order": "none"}, "notes_on_the_results": {"notes": ["By Löwdin's projections, Br's p orbital along the axis of Vzz holds 1.62 electrons, and the two across it 1.91 each on average. These counts move charge from anions to cations, so they compare only between sites with like neighbours, and to about 0.03 electron. In our tests such counts followed large changes of a gradient, but not always those of about 10%.", "Where the asymmetry is near 1, Vzz's sign and axis say little."]}, "run_times": {"this_property": ["r²SCAN+rVV10 single point with electric field gradients (12 atoms, 150 k-points): 16 s on 16 vCPUs (Intel Xeon).", "r²SCAN+rVV10 single point (12 atoms, 150 k-points): 34 s on 16 vCPUs (Intel Xeon).", "Together these used 13 vCPU-minutes."]}}